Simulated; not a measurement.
{"formula": "CrTiF6", "space_group": "P-1", "property": "relaxed structure and formation energy", "method": {"name": "r²SCAN+U (U = 1 eV on Cr and 1.4 eV on Ti)", "program": "dft", "known_error": "On oxides and halides with a U in our tests, it missed measured formation enthalpies by 0.03 eV per atom and volumes by 1% on average. Its competing phases and elements may have used any of our builds. Put on one zero, their energies agreed within 0.13 meV per atom in nine of ten, but about one magnetic run in fifty ended in another state."}, "notes": ["The hull is built from a list of measured and predicted phases of these elements, in the same method. Most of those were relaxed by a learned potential and then loosely by DFT, which in a few left the potential's cell as it was.", "The energies of the metals with a U, and of O₂, F₂ and Cl₂, each have a shift that is fitted to measured formation enthalpies.", "In our tests on fluorides of Cr and Co, the method favoured the metal's higher valence by about 0.2 eV per metal atom, which bears on the energy above the hull.", "A label such as F1 counts that element's sites, in the structure's order.", "The formation energy is relative to Cr's fitted energy, Ti's fitted energy and F₂'s fitted energy.", "Its gap is called direct or indirect in the zone of the magnetic cell, which is twice as large as the crystal's primitive cell and folds its bands.", "In our tests on five chlorides and bromides, the gap in r²SCAN with a U was up to 1.5 eV too narrow. We have tested no fluoride, whose gap may be several eV too narrow.", "r²SCAN+U can choose the wrong magnetic order, or give one to a crystal that really has none.", "With a U, an order of the d orbitals can distort a crystal far more than it really does."], "caution": "Some of these results are doubtful; see the notes after them.", "values": {"formation_energy_eV_per_atom": -3.365, "energy_above_hull_meV_per_atom": 0, "band_gap_eV": 1.43, "gap_is_direct": false, "least_direct_gap_eV": 1.51, "density_g_per_cm3": 3.55, "volume_Å3_per_atom": 12.51, "magnetic_order": "antiferromagnetic", "kind_of_order_is_decided_in_this_method": true, "net_moment_μB_per_formula_unit": 0.0, "dimensions_of_bonding": 3, "is_polar": false, "nearest_neighbours_Å": {"Cr–F": 1.91, "Ti–F": 1.97}, "neighbours": {"Cr": "6 F (4 at 1.91 and 2 at 1.92 Å) [CrF₆ octahedron]", "Ti": "6 F (4 at 1.97 and 2 at 1.99 Å) [TiF₆ octahedron]", "F1": "1 Cr at 1.92 Å and 1 Ti at 1.97 Å (Cr–F–Ti 143°)", "F2": "1 Cr at 1.91 Å and 1 Ti at 1.99 Å (Cr–F–Ti 142°)", "F3": "1 Cr at 1.91 Å and 1 Ti at 1.97 Å (Cr–F–Ti 146°)"}, "shortest_distances_of_other_pairs_Å": {"Cr–Ti": 3.68}, "lowest_mixture_of_other_formulas": [{"formula": "CrF3", "space_group": "R-3c", "share_of_atoms": 0.5, "formation_energy_eV_per_atom": -3.044, "structure_is_from": "the Materials Project"}, {"formula": "TiF3", "space_group": "C2/c", "share_of_atoms": 0.5, "formation_energy_eV_per_atom": -3.682, "structure_is_from": "the Materials Project"}], "energy_above_that_mixture_meV_per_atom": -2}, "structure": {"cell": {"a": 4.994, "b": 5.044, "c": 5.373, "alpha": 90.02, "beta": 117.6, "gamma": 119.23}, "sites": [["Cr", "1a", 0, 0, 0], ["Ti", "1g", 0, 0.5, 0.5], ["F", "2i", 0.1145, 0.873, 0.7461], ["F", "2i", 0.125, 0.7521, 0.241], ["F", "2i", 0.4903, 0.3572, 0.2376]], "relaxed_in": "r²SCAN+U (U = 1 eV on Cr and 1.4 eV on Ti)", "before_relaxation": {"source": "a calculated one from the Open Quantum Materials Database", "space_group": "R-3", "cell": {"a": 4.75, "c": 13.544}, "sites": [["Cr", "3a", 0, 0, 0], ["Ti", "3b", 0, 0, 0.5], ["F", "18f", 0.0028, 0.3391, 0.2504]]}}, "notes_on_the_results": {"notes": ["DFT reaches this structure both by itself and after a learned potential has taken the relaxation's first steps. No distortion of lower symmetry was looked for, except any that an order of spins or orbitals brings, so the crystal may be unstable against one.", "The crystal's relaxation began in space group R-3 with 8 atoms in the primitive cell, and didn't keep that symmetry.", "Through its 6 F, Cr shares corners with 6 Ti. Through its 6 F, Ti shares corners with 6 Cr.", "Another structure of this formula, one from Alexandria in space group C2/m, lies 5 meV per atom above the crystal, which counts as a tie, and its volume is about 5% larger.", "Occupations of the d shells' natural orbitals, out of 1 for each spin, with U = 1 eV on Cr and 1.4 eV on Ti: Cr, majority 0.97 × 3, 0.25, 0.23 and minority 0.19 × 2, 0.09, 0.08 × 2; Ti, majority 0.96, 0.18, 0.17, 0.10, 0.09 and minority 0.17, 0.16, 0.09, 0.08, 0.06.", "The electrons with a U may settle in several states, and this is the lowest that a search found in this cell. The orbitals with a U have less symmetry than the starting structure, and the atoms were free to follow."]}, "run_times": {"relaxation_and_ground_state": ["The learned potential PET-OMat, first guess at the structure, which DFT may not use (8 atoms): 10 s on 4 vCPUs (AMD EPYC).", "r²SCAN+U single point, 12 runs (spin-polarised): from 8 s (8 atoms, 4×4×4 k-mesh) to 69 s (16 atoms, 45 k-points, light settings) on 4 vCPUs (AMD EPYC), summing to 3.9 min.", "r²SCAN+U single point, 4 runs (16 atoms, 60 k-points, spin-polarised, light settings): 11 to 12 s each on 16 vCPUs, summing to 45 s.", "r²SCAN+U search for the lowest filling of the orbitals, 5 runs (spin-polarised, light settings): from 13 s (16 atoms, 18 k-points) to 88 s (8 atoms, 3×3×3 k-mesh) on 4 vCPUs (AMD EPYC), summing to 4.6 min.", "r²SCAN+U single point, 19 runs: from 6 s (8 atoms, 90 k-points, light settings) to 17 s (8 atoms, 100 k-points, spin-polarised) on 4 vCPUs (AMD EPYC), summing to 3.9 min.", "r²SCAN+U single point, 3 runs (16 atoms, spin-polarised): from 7 s (54 k-points, light settings) to 24 s (192 k-points) on 16 vCPUs, summing to 40 s.", "r²SCAN+U relaxation, 5 runs (8 atoms, spin-polarised): from 42 s (210 k-points, 3 steps) to 4.9 min (162 k-points, 27 steps) on 16 vCPUs (AMD EPYC), summing to 9.7 min.", "r²SCAN+U relaxation, 5 runs (spin-polarised): from 6 s (8 atoms, 108 k-points, 2 steps) to 24 s (16 atoms, 54 k-points, 6 steps) on 16 vCPUs (AMD EPYC), summing to 68 s.", "r²SCAN+U relaxation (8 atoms, 100 k-points, spin-polarised, 7 steps): 24 s on 4 vCPUs (AMD EPYC).", "r²SCAN+U single point with band energies, 3 runs (16 atoms, 192 k-points, spin-polarised): from 14 s (bands at 15 k-points) to 21 s (bands at 189 k-points) on 16 vCPUs (AMD EPYC), summing to 51 s.", "Together these used 4.3 vCPU-hours."]}}